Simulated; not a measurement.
{"material": "amorphous Sb₃₆Ge₂₁Se₄₃", "family": "selector and phase-change alloys", "design": {"base": "Se", "second": "Ge", "second_percent": 21, "third": "Sb", "third_percent": 36, "fourth": null, "fourth_percent": 0}, "nominal_atomic_percent": {"Ge": 21.0, "Sb": 36.0, "Se": 43.0}, "method": "One cell of this glass, which learned potentials quenched from the melt and DFT then relaxed. One cell's values scatter about the glass's. The melts were cooled under a load, which was chosen to bring six trial glasses near their measured densities. So fast a quench leaves more disorder than a real glass has, and the composition may really crystallise or unmix. VASP then calculated the cells in r²SCAN+rVV10 at one k-point, without spin. A cell counts as relaxed if no force is over 0.15 eV/Å. A learned potential proposes how the ions follow a strain or a field, and directions in which it slides are pinned. That can leave one cell's modulus a fifth too high. The moduli are Voigt's averages, an upper bound. Neighbours are counted within 0.4 Å of the sum of their covalent radii but not across four-membered rings, and their means are over the atoms. The mean bond length averages each kind of bond's median. The formation energy is from the elements' crystals and molecules, whose runs had their own cutoff and k-meshes, with no correction. The electrons' responses are plain r²SCAN's. The spectrum is of independent electrons on a finer mesh, with the empty bands raised by HSE06's shift. Tauc's line is fitted where α is 100,000 to 400,000 per cm. The index is at 1550 nm, from that spectrum alone. The index leaves out the defects' absorption, below the Tauc gap or under 0.25 eV in r²SCAN. A nearly gapless cell's index can be a fifth from the others'.", "check_against_measurements": {"summary": "Against measurements on chalcogenide films and glasses, this method's mean error, and its root-mean-square error in a change, were: density 3% low and 4% (32 cases, and 1 with no value); Young's modulus 14% low and 20% (32 cases); index 7% high and 11% (18 cases); dielectric constant κ 4% high and 24% (8 cases, and 2 with no value); Tauc gap 22% low and 29% (27 cases). Over amorphous materials of all sorts, they were 1% high and 2% for 50 bond lengths, and 1% high and 13% for 53 coordination numbers. Between like materials the Tauc gap did no better than predicting no change. There were too few cases to judge dielectric constant κ. No formation energy or thermal conductivity was compared.", "properties": {"density": {"bar": "met", "least_change_taken_as_resolved": "10%"}, "Young's modulus": {"bar": "missed, with an error in a change of 20%, against a bar of 13% and 44% for predicting no change", "least_change_taken_as_resolved": "22%"}, "refractive index": {"bar": "missed, with an error in a change of 11%, against a bar of 3.5% and 22% for predicting no change", "least_change_taken_as_resolved": "13%"}, "mean bond length": {"bar": "missed, with an error in a change of 2.7% among films, against a bar of 2% and 22% for predicting no change", "least_change_taken_as_resolved": "4%"}, "mean coordination number": {"bar": "missed, with an error in a change of 13% (15% among films), against a bar of 10% and 69% for predicting no change", "least_change_taken_as_resolved": "17%"}}, "failed": {"Tauc gap, between like materials": "an error in a change of 29%, against a bar of 9% and 24% for predicting no change"}}, "atoms_in_the_cell": {"Ge": 21, "Sb": 36, "Se": 43}, "density_g_per_cm3": 5.326, "youngs_modulus_gpa": 29.494, "mean_coordination": 2.94, "mean_bond_length_angstrom": 2.635, "formation_energy_ev_per_atom": -0.085, "bulk_modulus_gpa": 21.576, "shear_modulus_gpa": 11.592, "failures": [], "structure_from_the_learned_potential": {"cubic_cell_side_angstrom": 14.25, "positions_angstrom": {"Ge": [[3.738, 11.086, 3.361], [12.223, 13.977, 9.359], [14.076, 6.259, 3.977], [1.581, 10.87, 4.649], [7.985, 8.05, 12.408], [0.13, 13.049, 11.922], [11.739, 11.54, 9.914], [1.109, 3.525, 1.609], [3.538, 9.999, 7.521], [8.758, 2.008, 2.497], [13.896, 3.82, 3.632], [2.293, 6.892, 4.02], [11.668, 3.227, 4.592], [11.892, 4.577, 6.708], [12.96, 13.641, 4.292], [7.84, 2.307, 12.945], [13.095, 7.042, 1.777], [6.615, 4.718, 6.353], [2.529, 13.168, 9.22], [5.546, 14.181, 3.452], [7.114, 1.033, 6.257]], "Sb": [[3.022, 2.732, 11.322], [2.126, 0.504, 3.702], [10.105, 13.725, 12.244], [9.322, 5.641, 0.806], [11.404, 9.129, 1.563], [13.396, 3.472, 8.648], [7.145, 13.368, 0.786], [4.608, 5.2, 8.108], [1.334, 5.268, 10.239], [6.549, 10.599, 0.461], [12.217, 9.816, 4.234], [9.967, 12.823, 0.737], [9.625, 12.431, 7.07], [5.836, 9.902, 9.88], [0.952, 7.106, 14.161], [13.719, 5.139, 12.552], [9.889, 5.363, 8.305], [4.517, 4.384, 13.2], [14.055, 7.532, 9.143], [5.553, 3.789, 4.047], [3.22, 4.711, 5.498], [10.866, 3.172, 10.06], [6.813, 4.284, 11.419], [2.482, 10.103, 0.314], [4.634, 9.042, 12.775], [13.862, 0.88, 7.512], [10.059, 9.001, 8.17], [1.201, 2.671, 5.476], [11.951, 9.887, 12.098], [10.543, 2.273, 13.01], [5.266, 2.701, 9.491], [3.96, 0.369, 12.669], [7.236, 14.045, 12.259], [3.161, 6.611, 12.062], [7.732, 9.827, 3.041], [6.075, 7.741, 4.404]], "Se": [[5.8, 9.454, 7.224], [4.839, 1.199, 5.754], [8.059, 0.251, 4.085], [8.452, 10.355, 12.918], [3.013, 2.089, 1.853], [13.235, 0.759, 11.304], [10.104, 0.878, 9.089], [10.699, 1.033, 1.524], [11.158, 12.184, 3.954], [14.201, 8.651, 11.549], [9.939, 6.78, 12.775], [0.7, 11.811, 9.968], [6.177, 5.911, 2.609], [1.703, 13.665, 13.531], [9.112, 10.084, 5.986], [7.981, 6.65, 5.911], [11.511, 0.995, 5.48], [14.08, 0.236, 2.419], [4.426, 13.093, 10.619], [1.788, 9.028, 6.205], [9.459, 7.682, 2.516], [5.786, 11.77, 4.365], [9.479, 3.893, 3.743], [11.68, 6.65, 9.89], [3.425, 12.352, 7.179], [7.205, 13.283, 7.507], [12.769, 6.7, 6.004], [1.975, 1.136, 8.748], [2.374, 5.615, 1.668], [0.485, 2.997, 13.625], [7.263, 7.717, 10.141], [3.861, 8.962, 2.246], [7.028, 2.717, 1.007], [0.216, 10.125, 2.864], [3.386, 12.394, 1.45], [11.857, 5.072, 1.064], [8.109, 2.994, 7.237], [13.196, 11.663, 13.492], [6.34, 7.381, 13.976], [12.365, 10.232, 7.957], [9.287, 11.295, 9.512], [0.426, 12.75, 5.766], [3.271, 9.266, 9.75]]}}, "structure_relaxed_by_dft": {"cubic_cell_side_angstrom": 14.262, "positions_angstrom": {"Ge": [[3.516, 10.925, 3.637], [12.295, 13.999, 9.337], [14.205, 6.582, 4.079], [1.32, 10.619, 5.004], [8.052, 7.935, 12.456], [0.229, 13.122, 11.985], [11.904, 11.468, 9.775], [1.082, 3.602, 1.712], [3.78, 9.651, 7.446], [8.723, 1.876, 2.487], [13.896, 4.099, 3.76], [2.563, 7.049, 4.155], [11.613, 3.478, 4.766], [11.635, 4.901, 6.903], [12.78, 13.952, 4.324], [7.895, 2.238, 12.842], [13.19, 7.144, 1.884], [6.713, 4.795, 6.372], [2.487, 13.033, 9.018], [5.449, 14.08, 3.442], [7.191, 0.878, 6.195]], "Sb": [[3.004, 2.712, 11.081], [1.97, 0.605, 3.955], [10.214, 13.687, 12.208], [9.386, 5.605, 0.934], [11.442, 9.145, 1.637], [13.304, 3.714, 8.693], [6.894, 13.448, 0.475], [4.649, 5.269, 8.081], [1.171, 5.318, 10.238], [6.452, 10.612, 0.36], [11.912, 10.09, 4.37], [9.702, 12.766, 0.64], [9.691, 12.244, 6.994], [5.813, 9.817, 10.342], [1.033, 7.077, 14.158], [13.674, 5.129, 12.647], [9.507, 5.267, 8.588], [4.497, 4.231, 13.091], [0.066, 7.914, 9.497], [5.676, 3.705, 4.097], [3.335, 4.716, 5.515], [10.885, 3.218, 10.174], [6.818, 4.243, 11.336], [1.947, 10.396, 0.731], [4.523, 8.996, 12.882], [13.792, 1.027, 7.418], [10.746, 8.599, 7.897], [1.13, 2.908, 5.619], [12.097, 9.876, 12.088], [10.608, 2.186, 13.076], [5.327, 2.688, 9.325], [4.054, 0.376, 12.354], [7.355, 14.013, 11.948], [3.165, 6.522, 12.06], [7.528, 10.002, 3.041], [6.007, 7.732, 4.419]], "Se": [[6.003, 9.176, 7.137], [4.781, 0.805, 5.661], [8.0, 14.251, 3.832], [8.492, 10.277, 12.958], [2.972, 2.147, 2.095], [13.377, 0.819, 11.244], [10.149, 0.916, 9.113], [10.646, 0.923, 1.441], [11.163, 12.435, 3.538], [0.303, 9.011, 11.869], [9.996, 6.66, 12.844], [0.765, 11.77, 10.068], [6.172, 5.796, 2.609], [1.868, 13.806, 13.504], [9.482, 9.954, 5.608], [8.058, 6.684, 5.796], [11.322, 1.215, 5.556], [14.019, 0.564, 2.529], [4.432, 13.031, 10.352], [2.039, 8.423, 6.331], [9.404, 7.737, 2.427], [5.748, 11.636, 4.351], [9.395, 3.816, 3.75], [11.844, 7.439, 10.154], [3.239, 11.986, 7.013], [7.25, 12.913, 7.288], [12.423, 7.053, 6.12], [2.005, 0.988, 8.457], [2.419, 5.593, 1.564], [0.494, 3.021, 13.7], [7.389, 7.74, 10.171], [3.718, 8.98, 2.175], [7.059, 2.6, 0.891], [0.261, 9.994, 2.751], [3.112, 12.463, 1.85], [11.951, 5.118, 1.206], [8.254, 3.283, 7.435], [13.203, 11.843, 13.543], [6.299, 7.333, 13.941], [12.676, 10.378, 7.725], [9.521, 10.938, 9.293], [0.028, 13.02, 5.87], [3.41, 8.982, 9.678]]}}, "run_times": ["melt and quench on a learned NEP in LAMMPS, and an anneal on PET-MAD-S 1.6, 6 runs (100 atoms): 1,060 to 1,132 s each on 4 vCPUs (AMD EPYC).", "r²SCAN+rVV10 relaxation in VASP, 6 runs (100 atoms): 530 to 1,639 s each on 16 vCPUs (AMD EPYC, Intel Xeon).", "r²SCAN response to a field in VASP, with no result, 3 runs: 85 to 8,235 s each on 16 vCPUs (AMD EPYC).", "r²SCAN+rVV10 elastic constants in VASP, 6 runs (100 atoms): 626 to 1,586 s each on 16 vCPUs (AMD EPYC, Intel Xeon).", "HSE06 levels in VASP, 4 runs (100 atoms): 152 to 446 s each on 16 vCPUs (AMD EPYC, Intel Xeon).", "r²SCAN optical spectrum in VASP, 4 runs (100 atoms): 336 to 973 s each on 16 vCPUs (AMD EPYC, Intel Xeon).", "r²SCAN response to a field in VASP (100 atoms): 1,265 s on 16 vCPUs (Intel Xeon).", "r²SCAN+rVV10 force constants in VASP (100 atoms): 1,353 s on 16 vCPUs (Intel Xeon)."]}